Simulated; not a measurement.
{"formula": "CaSnF6", "space_group": "R-3", "property": "point defect", "of": {"defect": "La on Ca's site"}, "method": {"name": "r²SCAN supercell at one k-point, searched from several starting structures in PBEsol, corrected for its size, and set against HSE06's band edges", "program": "VASP 6.6.1, with our DFT code for the band edges and the permittivity, and pydefect 0.10.1 for the correction"}, "notes": ["Charges from +1 to −1 were calculated, in a supercell of 48 atoms whose images lie 10.0 Å apart. There, at one mean-value k-point, away from Γ, VASP relaxed nine defect structures with PBEsol, and then, with r²SCAN, the best at each charge that the defect held. A relaxation stops, often at its first step in the second functional, once it is predicted to gain under 4 meV more in the first or 8 meV in the second, and that gain is counted. One that runs out of steps may have up to 50 meV left. The size correction (after Kumagai and Oba) uses a static permittivity of 4.6 to 4.9 by axis.", "Only the nearest neighbours are listed, so longer bonds may be left out.", "The remaining notes are on the crystal's structure and ground state.", "The gap of a halide in r²SCAN is typically 25 to 35% too narrow, by our tests."], "caution": "Some of these results are doubtful; see the notes after them.", "values": {"stable_charges": null, "transition_levels": null, "formation_energy_with_fermi_level_at_valence_band_top_eV": null, "formation_energy_with_fermi_level_in_mid_gap_eV": null}, "structure": {"cell": {"a": 5.678, "c": 14.707}, "sites": [["Ca", "3a", 0, 0, 0], ["Sn", "3b", 0, 0, 0.5], ["F", "18f", 0.0237, 0.4214, 0.2442]], "relaxed_in": "r²SCAN", "starting_structure": "a calculated one from the Materials Project"}, "ground_state": {"method": "r²SCAN", "program": "our DFT code", "energy_above_hull_meV_per_atom": 0, "magnetic_order": "none"}, "notes_on_the_results": {"notes": ["The band edges are HSE06's, by our DFT code, 8.1 eV apart. Aligned by the mean electrostatic potential, HSE06's valence-band top lies 1.12 eV below r²SCAN's, and its conduction-band bottom 0.32 eV above r²SCAN's, whose gap is 6.71 eV with the supercell's settings. These values leave out spin–orbit coupling, which hardly changes the ground state's gap. Unless it is said below, a deep level stays put while those edges move, so its depth changes by that edge's shift.", "The defect's levels aren't settled, since at a charge of −1 the whole cell rearranged. Started from the same rearrangement, the perfect supercell gains nothing that matters in PBEsol, so the rearrangement is the defect's own, and reaches too far for this cell.", "The study goes on without counting those runs of the defect, so none of the numbers below is settled. As the Fermi level rises through the gap, the defect's charge goes from +1 to 0. (+1/0) lies 5.90 eV above the valence-band top and 2.24 eV below the conduction-band bottom: its electron traps itself on a single Sn (one with 6 F neighbours). That comes from the closed shell's own orbital, counted from the band edge, which avoids the self-interaction that spreads such a carrier. This level moves with that edge, so HSE06's shift is no part of its depth. In our tests an electron that spreads this far over its neighbours came out up to 1 eV deeper than in HSE06, where that charge often wasn't stable.", "At a charge of +1, it has 6 F at 2.33 Å, where Ca had 6 F at 2.25 Å. At a charge of 0 the defect has the trapped electron. 48% of its orbital is on one Sn, with 50% in all on six F nearby. The Sn's 6 bonds to F, of 1.96 to 2.02 Å, lengthen by between 0.11 and 0.31 Å.", "Formation energy, not settled: −0.64 eV with the Fermi level in mid-gap (−4.71 eV at the valence-band top and 1.19 eV at the conduction-band bottom), under the conditions of growth that favour the defect most, with chemical potentials, counted from the elements at 0 K, of −8.61 eV for La and −6.66 eV for Ca, in equilibrium with solid LaF₃ from the Materials Project, solid Sn₃F₈ from the Materials Project and solid LaSnF₇ from the Materials Project. Where the energy is below zero, the defect would form until it had moved the Fermi level.", "At a charge of 0 the defect can capture a hole from the valence-band top, which frees 5.90 eV. Its luminescence isn't settled, since its levels aren't, so these numbers are only for information. The atoms then move, by 4.6 amu^½ Å in mass-weighted distance, and give 2.30 eV to phonons, so the emission peaks at 3.60 eV. Of that relaxation, 0.59 eV is the correction for the cell's size, mostly for the ions' polarisation beyond it. The motion and its forces are only those within the cell. By the forces that set off that motion, the phonons' mean energy is 54 meV, and so the Huang–Rhys factor is 43. That makes the band 0.83 eV wide at half its height in the cold, and 0.94 eV at 300 K. The two states' parabolas cross 1.4 eV up, which is the classical barrier to capture without light. Any error in HSE06's gap passes into these energies.", "At a charge of −1 at least one starting structure didn't settle, or rearranged the whole cell, and is left out. Where La has a partly filled d or f shell, its levels are less sure, since r²SCAN misplaces such a shell.", "These further numbers aren't settled. A state at a charge of −1 isn't counted, since the whole cell rearranged. If it is counted, then by r²SCAN's own states, at +1, 0 and −1, without the trapped one, (+1/−1) lies 1.69 eV below the conduction-band bottom."], "on_the_method": {"known_error": "Twenty donors' levels were 0.15 eV from measured ones on average, but the seven deeper than 0.1 eV were 0.4 off and the worst 1.4; formation energies were 0.5 eV off for Schottky and Frenkel pairs, nearly all in halides, and a like calculation of neutral oxygen vacancies was 0.8 eV off."}}, "run_times": {"this_property": ["Our DFT code, r²SCAN single point (8 atoms, 4×4×4 k-mesh): 5 s on 4 vCPUs (AMD EPYC).", "Our DFT code, HSE06 single point (8 atoms, 50 k-points): 15 s on 16 vCPUs (AMD EPYC).", "Our DFT code, r²SCAN single point with band energies (8 atoms, 5×5×5 k-mesh, bands at 4 k-points): 6 s on 4 vCPUs (AMD EPYC).", "Our DFT code, r²SCAN DFPT Γ-point phonons, permittivity and Born charges with their ground state (8 atoms, 4×4×4 k-mesh, further k-points of its own for the field's response): 10 s on 16 vCPUs (AMD EPYC).", "pydefect, finite-size charge corrections, 14 runs: 2 to 3 s each on 4 vCPUs (AMD EPYC), summing to 41 s.", "Its runs, timed or not, include those on the perfect crystal, and any on an element, but not those behind its hull of competing phases."]}}